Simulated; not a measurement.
{"formula": "Fe5O2F8", "space_group": "P2_1", "property": "relaxed structure and formation energy", "method": {"name": "r²SCAN+U (U = 2.5 eV on Fe)", "program": "dft", "known_error": "On oxides and halides with a U in our tests, it missed measured formation enthalpies by 0.03 eV per atom and volumes by 1% on average. Its competing phases and elements may have used any of our builds. Put on one zero, their energies agreed within 0.13 meV per atom in nine of ten, but about one magnetic run in fifty ended in another state."}, "notes": ["A learned potential took the relaxation's first steps, and DFT finished it. No distortion of lower symmetry was looked for, except any that an order of spins or orbitals brings, so the crystal may be unstable against one.", "The hull is built from a list of measured and predicted phases of these elements, in the same method. Most of those were relaxed by a learned potential and then loosely by DFT, which in a few left the potential's cell as it was.", "The energies of the metals with a U, and of O₂, F₂ and Cl₂, each have a shift that is fitted to measured formation enthalpies.", "In our tests on fluorides of Cr and Co, the method favoured the metal's higher valence by about 0.2 eV per metal atom, which bears on the energy above the hull.", "A label such as Fe1 counts that element's sites, in the structure's order.", "The formation energy is relative to Fe's fitted energy, O₂'s fitted energy and F₂'s fitted energy.", "In our tests on five chlorides and bromides, the gap in r²SCAN with a U was up to 1.5 eV too narrow. We have tested no fluoride, whose gap may be several eV too narrow.", "r²SCAN+U can choose the wrong magnetic order, or give one to a crystal that really has none."], "caution": "Some of these results are doubtful; see the notes after them.", "structure": {"cell": {"a": 7.902, "b": 4.706, "c": 9.896, "beta": 107.33}, "sites": [["Fe", "2a", 0.0394, 0, 0.163], ["Fe", "2a", 0.156, 0.4341, 0.4472], ["Fe", "2a", 0.251, 0.9388, 0.755], ["Fe", "2a", 0.3364, 0.474, 0.0404], ["Fe", "2a", 0.4309, 0.9642, 0.3477], ["O", "2a", 0.1848, 0.6695, 0.8614], ["O", "2a", 0.1951, 0.163, 0.3184], ["F", "2a", 0.0299, 0.1708, 0.7283], ["F", "2a", 0.0941, 0.246, 0.0133], ["F", "2a", 0.1109, 0.7663, 0.5691], ["F", "2a", 0.2631, 0.7557, 0.1617], ["F", "2a", 0.32, 0.2493, 0.6412], ["F", "2a", 0.3967, 0.6482, 0.4715], ["F", "2a", 0.4056, 0.1583, 0.9264], ["F", "2a", 0.4894, 0.7681, 0.7738]], "relaxed_in": "r²SCAN+U (U = 2.5 eV on Fe)", "before_relaxation": {"source": "a calculated one from the Materials Project", "space_group": "P2_1", "cell": {"a": 7.988, "b": 4.819, "c": 10.084, "beta": 108.05}, "sites": [["Fe", "2a", 0.0413, 0, 0.1621], ["Fe", "2a", 0.157, 0.438, 0.4467], ["Fe", "2a", 0.2484, 0.9413, 0.7555], ["Fe", "2a", 0.3373, 0.4786, 0.0398], ["Fe", "2a", 0.4344, 0.9705, 0.3485], ["O", "2a", 0.1811, 0.6711, 0.8592], ["O", "2a", 0.2009, 0.1529, 0.3185], ["F", "2a", 0.0268, 0.1682, 0.7302], ["F", "2a", 0.0937, 0.2566, 0.0149], ["F", "2a", 0.1056, 0.771, 0.5703], ["F", "2a", 0.2684, 0.7618, 0.1611], ["F", "2a", 0.3187, 0.2523, 0.6415], ["F", "2a", 0.392, 0.6501, 0.4755], ["F", "2a", 0.4018, 0.1618, 0.9244], ["F", "2a", 0.4845, 0.778, 0.7767]]}}, "values": {"formation_energy_eV_per_atom": -2.333, "energy_above_hull_meV_per_atom": 37, "band_gap_eV": 0.79, "gap_is_direct": false, "least_direct_gap_eV": 0.81, "density_g_per_cm3": 4.38, "volume_Å3_per_atom": 11.71, "magnetic_order": "antiferromagnetic", "kind_of_order_is_decided_in_this_method": true, "net_moment_μB_per_formula_unit": 0.0, "dimensions_of_bonding": 3, "is_polar": true, "nearest_neighbours_Å": {"Fe–O": 1.82, "Fe–F": 1.99}, "neighbours": {"Fe1": "2 O at 1.83 and 1.89 Å and 4 F at 2.03 to 2.12 Å [FeO₂F₄ octahedron, uneven bonds, angles 82 to 107°]", "Fe2 and Fe3": "1 O at 1.82 to 1.89 Å and 5 F at 2.00 to 2.21 Å [FeOF₅ octahedron, uneven bonds, angles 74 to 103°]", "Fe4 and Fe5": "5 F at 1.99 to 2.19 Å and 1 O at 2.03 to 2.04 Å [FeF₅O octahedron, angles 74 to 106°]", "O1 and O2": "3 Fe at 1.82 to 2.04 Å", "F1, F2, F3, F4, F7 and F8": "3 Fe at 1.99 to 2.21 Å", "F5": "3 Fe (1 at 2.02, 1 at 2.15 and 1 at 2.19 Å)", "F6": "3 Fe (1 at 2.00, 1 at 2.09 and 1 at 2.10 Å)"}, "shortest_distances_of_other_pairs_Å": {"Fe–Fe": 3.05}, "lowest_mixture_of_other_formulas": [{"formula": "FeF2", "space_group": "P4_2/mnm", "share_of_atoms": 0.6, "formation_energy_eV_per_atom": -2.537, "structure_is_from": "the Materials Project"}, {"formula": "Fe2O3", "space_group": "R-3c", "share_of_atoms": 0.222, "formation_energy_eV_per_atom": -1.703, "structure_is_from": "the Materials Project"}, {"formula": "FeF3", "space_group": "R-3c", "share_of_atoms": 0.178, "formation_energy_eV_per_atom": -2.638, "structure_is_from": "the Materials Project"}], "energy_above_that_mixture_meV_per_atom": 37}, "notes_on_the_results": {"notes": ["Through its 2 O and 4 F, Fe1 shares edges with 2 Fe, and corners with 8 Fe (Fe–O/F–Fe 125 to 140°). Through their 1 O and 5 F, Fe2 to Fe5 each share edges with 2 Fe, and corners with 8 Fe (Fe–O/F–Fe 123 to 140°).", "No other structure of this formula was found to lie lower.", "Occupations of the d shells' natural orbitals, out of 1 for each spin, with U = 2.5 eV on Fe: Fe1, majority 1.00, 0.99 × 4 and minority 0.27, 0.19, 0.15, 0.11, 0.08; Fe2, majority 1.00 × 3, 0.99, 0.98 and minority 0.99, 0.12, 0.05 × 2, 0.04; Fe3, majority 1.00, 0.99 × 4 and minority 0.25, 0.15 × 3, 0.05; Fe4, majority 1.00 × 3, 0.99 × 2 and minority 0.98, 0.10, 0.07, 0.04, 0.03. Other sites are left out.", "The electrons with a U may settle in several states, and this is the lowest that a search found in this cell.", "The band gap is indirect, from the zone-boundary point k = (0, 0.5, 0.5) to the zone-boundary point k = (0, 0, 0.5). The least direct gap lies at the zone-boundary point k = (0, 0.5, 0.5). Here k is in the reciprocal axes of the conventional cell."]}, "run_times": {"relaxation_and_ground_state": ["The learned potential PET-OMat, first guess at the structure, which DFT may not use (30 atoms): 8 s on 4 vCPUs (AMD EPYC).", "r²SCAN+U single point, 88 runs (spin-polarised): from 15 s (30 atoms, 18 k-points, light settings) to 4.3 min (60 atoms, 60 k-points) on 16 vCPUs (AMD EPYC), summing to 73 min.", "r²SCAN+U single point (30 atoms, 48 k-points, light settings): 33 s on 4 vCPUs (AMD EPYC).", "r²SCAN+U search for the lowest filling of the orbitals, 2 runs (30 atoms, 9 k-points, spin-polarised, light settings): 92 s to 23 min each on 4 vCPUs (AMD EPYC).", "r²SCAN+U relaxation, 6 runs (spin-polarised): from 2.0 min (60 atoms, 24 k-points, 8 steps) to 5.4 min (30 atoms, 48 k-points, 8 steps) on 16 vCPUs (AMD EPYC), summing to 19 min.", "r²SCAN+U single point with band energies, 2 runs (30 atoms, 120 k-points, spin-polarised): 2.2 min (bands at 61 k-points) and 3.2 min (bands at 195 k-points) on 16 vCPUs (AMD EPYC).", "Together these used 28 vCPU-hours."]}}